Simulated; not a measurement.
{"formula": "Y7Rh6Sn23", "space_group": "P-3m1", "property": "relaxed structure and formation energy", "method": {"name": "r²SCAN", "program": "dft", "known_error": "On alloys and other crystals with few anions or none in our tests, it missed measured formation enthalpies by 0.05 eV per atom and volumes by 1.5% on average. Its competing phases and elements may have used any of our builds. Put on one zero, their energies agreed within 0.13 meV per atom in nine of ten, but about one magnetic run in fifty ended in another state."}, "notes": ["A learned potential took the relaxation's first steps, and DFT finished it. No distortion of lower symmetry was looked for, except any that an order of spins or orbitals brings, so the crystal may be unstable against one.", "The values with spin–orbit coupling rest on a further run, with no atom moved. All the others leave it out.", "The hull is built from a list of measured and predicted phases of these elements, in the same method. Most of those were relaxed by a learned potential and then loosely by DFT, which in a few left the potential's cell as it was.", "In our tests the cohesive energies of 22 transition metals missed by 0.4 eV per atom on average, and a compound carries its elements' errors in proportion.", "The states at the Fermi level are averaged over about 0.1 eV.", "A label such as Y1 counts that element's sites, in the structure's order.", "The formation energy is relative to hcp Y (ferromagnetic in r²SCAN, unlike the real metal; the moments lower that metal by about 40 meV per Y atom), fcc Rh and grey Sn.", "Our list of phases has no other structure of this formula, so none was compared.", "r²SCAN puts grey tin, the reference for Sn, about 0.1 eV per atom too far below white tin, the metal (against the real difference in Mehl et al., arXiv:2010.07168). So a metal's formation energy can be about 0.1 eV too high for each Sn atom, as our fit to measured intermetallics also finds, with a wide scatter. That changes its energy above the hull only where elemental Sn is a competing phase."], "values": {"formation_energy_eV_per_atom": -0.613, "energy_above_hull_meV_per_atom": 0, "cohesive_energy_eV_per_atom": 4.4, "band_gap_eV": 0.0, "states_at_fermi_level_per_eV_per_atom": 0.2, "unenhanced_sommerfeld_coefficient_mJ_per_K2_per_mol_of_atoms": 0.47, "density_g_per_cm3": 7.88, "volume_Å3_per_atom": 23.23, "magnetic_order": "none", "formation_energy_with_spin_orbit_eV_per_atom": -0.611, "band_gap_with_spin_orbit_eV": 0.0, "states_at_fermi_level_with_spin_orbit_per_eV_per_atom": 0.21, "dimensions_of_bonding": 3, "is_polar": false, "nearest_neighbours_Å": {"Rh–Sn": 2.63, "Sn–Sn": 2.92, "Y–Sn": 3.13}, "neighbours": {"Y1": "12 Sn at 3.46 Å and 6 Rh at 3.49 Å", "Y2": "10 Sn at 3.13 to 3.46 Å and 2 Rh at 3.22 Å", "Rh": "6 Sn at 2.63 to 2.82 Å and 3 Y (2 at 3.22 and 1 at 3.49 Å)", "Sn1": "6 Sn at 2.96 Å", "Sn2": "7 Sn (1 at 2.92 and 6 at 3.40 Å) and 3 Y at 3.13 Å", "Sn3": "3 Rh at 2.82 Å, 4 Sn (1 at 2.92 and 3 at 3.37 Å) and 3 Y at 3.46 Å", "Sn4": "2 Rh at 2.63 Å (137° apart), 7 Sn (1 at 2.92 and 6 at 3.40 to 3.46 Å) and 3 Y (2 at 3.43 and 1 at 3.46 Å)", "Sn5": "2 Rh at 2.68 Å (136° apart), 6 Sn at 2.96 to 3.48 Å and 3 Y (2 at 3.25 and 1 at 3.46 Å)", "Sn6": "1 Rh at 2.72 Å, 4 Y (2 at 3.15 and 2 at 3.26 Å) and 4 Sn (1 at 3.17, 2 at 3.28 and 1 at 3.37 Å)"}, "shortest_distances_of_other_pairs_Å": {"Y–Y": 3.9}, "lowest_mixture_of_other_formulas": [{"formula": "Y5Rh8Sn15", "space_group": "Pm", "share_of_atoms": 0.583, "formation_energy_eV_per_atom": -0.696, "structure_is_by_analogy": true}, {"formula": "Y2Sn5", "space_group": "Pmmn", "share_of_atoms": 0.316, "formation_energy_eV_per_atom": -0.549, "structure_is_by_analogy": true}, {"formula": "Sn", "share_of_atoms": 0.101}], "energy_above_that_mixture_meV_per_atom": -34}, "structure": {"cell": {"a": 9.831, "c": 9.991}, "sites": [["Y", "1a", 0, 0, 0], ["Y", "6i", 0.4785, 0.5215, 0.3082], ["Rh", "6i", 0.1684, 0.8316, 0.8016], ["Sn", "1b", 0, 0, 0.5], ["Sn", "2d", "1/3", "2/3", 0.1164], ["Sn", "2d", "1/3", "2/3", 0.8236], ["Sn", "6g", 0.3517, 0, 0], ["Sn", "6i", 0.1178, 0.8822, 0.2824], ["Sn", "6i", 0.2221, 0.7779, 0.5451]], "relaxed_in": "r²SCAN", "before_relaxation": {"source": "a guess, made by putting other elements into another crystal's structure, and relaxing or resizing it with learned potentials", "space_group": "P-3m1", "cell": {"a": 9.81, "c": 10.031}, "sites": [["Y", "1a", 0, 0, 0], ["Y", "6i", 0.4804, 0.5196, 0.3063], ["Rh", "6i", 0.1693, 0.8307, 0.7992], ["Sn", "1b", 0, 0, 0.5], ["Sn", "2d", "1/3", "2/3", 0.1173], ["Sn", "2d", "1/3", "2/3", 0.8275], ["Sn", "6g", 0.3511, 0, 0], ["Sn", "6i", 0.117, 0.883, 0.2868], ["Sn", "6i", 0.2249, 0.7751, 0.5409]]}}, "notes_on_the_results": {"notes": ["The relaxed crystal is itself among the listed phases, one built by analogy with a form of Y₇Co₆Sn₂₃.", "No lower state came from starting with parallel spins."]}, "run_times": {"relaxation_and_ground_state": ["The learned potential PET-MAD, first guess at the structure, which DFT may not use (36 atoms): 18 s on 4 vCPUs (AMD EPYC).", "r²SCAN single point, 5 runs (36 atoms): from 7 s (48 k-points, light settings) to 49 s (48 k-points, spin-polarised, light settings) on 16 vCPUs, summing to 2.0 min.", "r²SCAN relaxation (36 atoms, 4×4×4 k-mesh, 6 steps): 47 s on 16 vCPUs (Intel Xeon).", "r²SCAN single point with band energies (36 atoms, 4×4×4 k-mesh, bands at 57 k-points): 84 s on 16 vCPUs (Intel Xeon).", "r²SCAN single point with density of states (36 atoms, 3×3×3 k-mesh, 6×6×6 k-mesh for the density of states): 31 s on 16 vCPUs (Intel Xeon).", "r²SCAN+SOC single point with density of states (36 atoms, 3×3×3 k-mesh, 6×6×6 k-mesh for the density of states): 2.1 min on 16 vCPUs (Intel Xeon).", "Together these used 1.8 vCPU-hours."]}}